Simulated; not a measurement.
{"property": "migration barrier of a dopant or an impurity", "host": "ZnTe", "host_structure": "zinc-blende", "guest": "O", "defect": "interstitial O", "charge": -2, "unpaired_electrons": 0, "choice_of_charge": "A rough first look in r²SCAN tried the charges +2, 0 and −2, and set aside +2, for which it had no lowest form that held its carriers. This one was taken as the lowest of the rest over part of the gap. It needn't be the stable one at a given Fermi level.", "definition": "The highest point of the lowest path that was found on which the guest can travel without end in at least one direction, counted from the defect's lowest form (a form is a relaxed local minimum), at a fixed charge and spin. As for diffusion in equilibrium, the path needn't pass through that form, though a guest that starts there has to get out of it first. The guest may take a host atom's site while that atom stays beside it (within 3.3 Å for the lowest form, unless the path has a lower one, and about 4.7 Å on the way, or 0.3 Å more in the larger cell). It leaves out the energy to form the defect, and any trapping at others.", "method": "Plane-wave PAW DFT in our DFT code, on the host's r²SCAN lattice, with the supercell fixed and all atoms free. Forms were relaxed from many starts and joined by climbing-image elastic bands, in r²SCAN at 420 eV, in 64 sites with 2×2×2 k-points. The search then went on from its low forms and hops in 128 sites with one mean-value k-point. In all it took 42 relaxations and 13 bands in r²SCAN. r²SCAN's barrier is from single points on the deciding structures, at 520 eV with 2×2×2 k-points. HSE06's adds to each of those the change from r²SCAN to HSE06 in the 64-site cell, where both relaxed the forms and the bands. HSE06 had no search of its own. The barrier has no spin polarisation. Single points at 420 eV, with the searches' k-points, then tested the lowest form and the highest saddle against r²SCAN's triplet and, if that lay under 2.5 eV above, against a start with opposite spins. Warnings about magnetism can come from those. A charged cell has a uniform background, and no correction, which would nearly cancel in a barrier. There is no zero-point, thermal, spin–orbit or added dispersion term.", "known_errors": "Against measured barriers of interstitials, r²SCAN missed 13 in covalent semiconductors, mostly silicon, by 0.11 eV on average (at worst 0.75 too low); 5 of H, Li and He in TiO₂, SnO₂ and In₂O₃ by 0.42 eV on average (at worst 1.15 too low); and 10 loosely measured ones, most in nitrides, by 0.43 eV on average (at worst 1.15 too low). HSE06 did about as well. None was of a halogen or in HfO₂, ZrO₂ or Al₂O₃, and a measured barrier can include trapping or be along a harder direction. The search can miss a lower form or path. A second one, with other random starts and twice the effort, moved 3 of 97 barriers by over 0.1 eV. VASP, on the same structures, came within 0.02 eV of 18 r²SCAN barriers of closed-shell defects in hosts with a gap, on average, and 0.11 at worst.", "migration_barrier_eV": {"r2SCAN": 1.91, "HSE06": 1.87}, "r2SCAN_barrier_is_for_travel": "in all three dimensions", "directions": {"about": "These are r²SCAN's as relaxed, and those by extent count from form A. Directions and planes are in the conventional cell, and stand for their equivalents, which together may span more dimensions than one path does. All but the lowest had a lighter search, and so are upper bounds.", "r2SCAN_barriers_by_extent_of_travel_eV": {"in all three dimensions": 1.91}}, "path": {"about": "Structures and energies here are r²SCAN's as relaxed, before the final single points, and energies count from form A. A letter stands for all of a form's copies by symmetry, and a hop may be taken either way. Up to five of the lowest forms are listed, with those on the path. Other atoms than those named may lie well off their sites.", "forms": {"A": {"r2SCAN_energy_eV": 0.0, "is": "O between the sites. Nearest to the guest are 4 Zn at 2.00 to 2.01 Å."}, "B": {"r2SCAN_energy_eV": 1.76, "is": "O between the sites. Nearest to the guest are 3 Zn at 1.99 to 2.00 Å."}}, "hops": [{"hop": 1, "between": ["A", "B"], "largest_moves": "O by 2.5 Å", "r2SCAN_energies_along_it_eV": [0.0, 0.21, 0.43, 0.59, 1.12, 1.63, 1.91, 1.79, 1.76], "is_the_highest": true}], "a_sequence_of_hops_that_repeats": [1, 1], "at_the_highest_saddle": "Nearest to the guest are 2 Zn at 1.92 Å."}, "r2SCAN_as_relaxed_by_sites_in_the_supercell_eV": {"64": 1.91, "128": 1.91, "64, for the larger cell's form and saddle": 1.91}, "structures": {"about": "The cells are the host's r²SCAN ones. The atoms are those within 4.5 Å of the guest, in Å from it, as r²SCAN relaxed them. The saddle needn't lie beside the lowest form.", "space_group": "F-43m (216)", "conventional_cell_ang": [[6.114, 0.0, 0.0], [0.0, 6.114, 0.0], [0.0, 0.0, 6.114]], "supercell_ang": [[0.0, 12.227, 12.227], [12.227, 0.0, 12.227], [12.227, 12.227, 0.0]], "lowest_form": ["O 0.00 0.00 0.00", "Zn -1.16 -1.15 -1.15", "Zn -1.16 1.16 1.16", "Zn 1.16 -1.16 1.17", "Zn 1.16 1.17 -1.16", "Te 3.24 0.00 0.00", "Te -0.02 0.00 -3.24", "Te -0.02 -3.24 0.00", "Te -0.02 3.24 0.01", "Te -0.02 0.01 3.24", "Te -3.25 0.00 0.00"], "highest_saddle": ["O 0.00 0.00 0.00", "Zn 0.02 1.90 0.30", "Zn 0.02 -0.30 -1.90", "Zn -2.54 -0.35 0.35", "Te -1.99 1.42 -1.42", "Te 1.70 -2.21 -0.99", "Te 1.70 0.99 2.21", "Zn 3.02 -0.60 0.60", "Te -1.40 -2.03 2.03", "Zn 0.12 -3.61 0.54", "Zn 0.12 -0.54 3.61", "Te 1.49 0.93 -3.92", "Te 1.49 3.92 -0.93"]}, "warnings_in_any_run_including_those_set_aside": {"cutoff_below_recommended": "The cutoff of 420 eV is below the recommended 500 eV.", "lost_moment": "An atom or the cell lost its initial magnetic moment.", "neb_end_point": "The last end point is at least 1.726 eV higher than another geometry on the same side of the energy maximum, so the barrier from this end point is underestimated."}, "run_times": ["a first look at one charge, with several r²SCAN relaxations side by side, in our DFT code (65 atoms): 2,212 s on 16 vCPUs (AMD EPYC).", "a stretch of the search, which is many r²SCAN relaxations and elastic bands, in our DFT code, 3 runs (65 to 129 atoms): 1,162 to 6,801 s each on 16 vCPUs (AMD EPYC).", "r²SCAN single point, in our DFT code, 2 runs (65 atoms): 109 to 147 s each on 16 vCPUs (AMD EPYC).", "r²SCAN single point, at the higher cutoff and on the finer mesh, in our DFT code, 2 runs (129 atoms): 167 to 237 s each on 16 vCPUs (AMD EPYC).", "relaxations in r²SCAN and then in HSE06, in our DFT code (65 atoms): 424 s on 16 vCPUs (AMD EPYC).", "elastic bands in r²SCAN and then in HSE06, with their ends' relaxations, in our DFT code (65 atoms): 831 s on 32 vCPUs (AMD EPYC).", "HSE06 single point, in our DFT code (65 atoms): 352 s on 16 vCPUs (AMD EPYC).", "r²SCAN single points that test a closed shell against spin-polarised states, in our DFT code (129 atoms): 494 s on 16 vCPUs (AMD EPYC).", "r²SCAN and HSE06 single points that test a closed shell against spin-polarised states, in our DFT code, 2 runs (65 atoms): 1,414 to 2,378 s each on 16 vCPUs (AMD EPYC)."]}